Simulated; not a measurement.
{"material": "amorphous SiO₂/largely crystalline HfO₂ with an oxide layer of 75% Rb and 25% Ge", "family": "dipole layers between amorphous silica and largely crystalline hafnia", "design": {"dopant": "Rb", "codopant": "Ge", "share": 25}, "added_cations_1e14_per_cm2": {"Ge": 1.81, "Rb": 5.44}, "method": "Learned potentials made this structure. NEP89 quenched the two films, and PET-MAD relaxed them, and then, with every mass set to 25 u, melted the middle of the stack at 5000 K, held it at 3200 K for 4.5 ps, cooled it to 1400 K in 9 ps and then to 100 K, and relaxed it. r²SCAN at 500 eV (PAW, Γ point, dipole correction) then relaxed it for up to 12 steps, towards 0.12 eV/Å. Atoms tagged 0 stayed where the potentials put them, and those tagged 2 moved as one body. The undoped stacks' and crystalline oxides' values were calculated beforehand in the DFT code, with the same PAW files. A threshold shift is the vacuum step of a blank, which is the same stack with a layer of HfO₂, less this stack's.", "check_against_measurements": "This method missed its check: for six elements, differences between mean shifts were 0.32 V off, where 0.25 was allowed and predicting no change gives 0.44. That supports a large change's direction, and not its size. The other quantities are unchecked. No measured shift was compared for Ge. No measured shift was compared for Rb.", "limits": "There is no silicon channel, gate metal or fixed charge, and the layer was put at the interface by hand. The potentials have no explicit long-range electrostatics. PET-MAD's energies favour large dipoles more than r²SCAN's do, so it probably exaggerates differences between layers. The slab's free faces can set its gap. The melt's height is fixed by an assumed volume for each oxide, which the added thickness mostly repeats.", "note": "This is one small glass. Its step scatters from glass to glass by 0.6 to 1.2 V, depending on the layer, so only the mean of many is a prediction. A state's shares are as the DFT code divides it among the atoms, and another division would give other shares.", "zero_of_the_shifts": "The blank only adds HfO₂ to HfO₂, which should shift nothing, yet its vacuum step lies 0.26 ± 0.05 V from that of the stack with no layer, for an unknown cause. So the zero of these shifts is unsure by about that much, and those from the blank were mostly more negative than the measured ones.", "threshold_shift_of_all_cells_V": {"mean": -1.638, "standard_error": 0.102, "cells": 123, "mean_from_the_stack_with_no_layer": -1.373}, "r2SCAN": {"vacuum_step_hafnia_less_silica_eV": 1.718, "slab_gap_eV": 2.541, "highest_filled_state_shares": {"O": 0.95, "Si": 0.0, "Hf": 0.05, "Rb": 0.0, "Ge": 0.0}, "lowest_empty_state_shares": {"O": 0.69, "Si": 0.25, "Hf": 0.0, "Rb": 0.06, "Ge": 0.0}, "threshold_shift_V": -3.288, "largest_force_left_eV_per_angstrom": 0.404, "dopants": {"Ge": {"effective_coordination_number": 3.97, "oxygen_bond_angstrom": 1.751, "share_of_its_oxygens_on_Si": 0.0, "share_of_its_oxygens_on_Hf": 1.0}, "Rb": {"effective_coordination_number": 5.74, "oxygen_bond_angstrom": 2.93, "share_of_its_oxygens_on_Si": 0.31, "share_of_its_oxygens_on_Hf": 0.75}}, "Si_O_Si_bridges": 45, "oxygens_on_one_Si": 5, "O_O_bonds": 0}, "structure_from_the_learned_potentials": {"cell_angstrom": [10.5, 10.5, 29.0], "elements": "O Si Si O O Si Si O O Si O O O O O O Si Si O O O O O Si O O O O O Si O O Si Si Si O O O O O Si O Si O O Si O Si O O O O O O Si Si Si O Si O Si O O O O O Si Si Si O O O O O O O Hf O O Hf Hf O Hf O Hf O O Hf O O O Hf O O Hf O Hf O O Hf O O O O Hf O O O Hf Hf O O O Hf O Hf O Hf O O O Hf O Hf O Hf O O O Hf O O Hf O O Hf O Hf O O O Hf O O Rb O O Rb O O Ge Rb Rb O Rb O Rb O Ge", "tags": "011101101001001000001100111100000101100011010011010001100011010011011000122121121211212112122221111211222212211222212111211221121211122122112122111111111111111", "positions_angstrom": [[3.617, 1.126, 7.204], [0.209, 0.751, 11.451], [7.736, 0.76, 11.618], [6.897, 1.833, 12.462], [2.63, 7.328, 5.378], [7.018, 5.706, 11.434], [4.532, 1.921, 10.735], [6.095, 4.151, 5.614], [7.116, 7.022, 12.417], [1.507, 3.139, 6.0], [9.418, 0.23, 5.831], [2.168, 8.25, 9.894], [2.141, 4.634, 5.761], [0.182, 6.115, 5.823], [5.784, 2.678, 9.968], [10.441, 2.784, 5.668], [6.279, 2.517, 5.805], [1.749, 6.162, 6.154], [7.219, 9.412, 6.683], [8.988, 1.961, 7.754], [4.915, 0.389, 11.041], [7.84, 0.869, 10.003], [2.459, 2.173, 5.104], [8.832, 9.543, 6.784], [5.758, 3.293, 14.486], [4.855, 8.27, 10.985], [8.34, 8.025, 10.369], [4.652, 9.417, 13.348], [9.32, 8.074, 6.388], [2.61, 7.685, 8.473], [4.846, 8.746, 6.144], [6.202, 2.205, 7.404], [6.778, 5.261, 6.605], [8.052, 8.288, 11.974], [9.443, 6.507, 6.759], [10.367, 1.372, 9.927], [9.215, 0.739, 12.223], [1.699, 2.822, 7.595], [9.465, 6.393, 8.391], [7.808, 2.2, 5.353], [1.108, 8.211, 11.126], [5.911, 6.049, 10.301], [3.26, 8.761, 5.921], [8.465, 5.467, 10.688], [5.09, 1.649, 5.088], [9.194, 1.832, 6.129], [3.143, 1.843, 9.827], [5.184, 9.548, 11.915], [9.324, 9.931, 8.282], [6.566, 4.443, 12.287], [3.969, 6.852, 8.787], [2.619, 8.9, 7.398], [6.53, 4.688, 8.105], [0.5, 9.698, 11.096], [5.929, 3.086, 12.933], [3.077, 2.262, 8.231], [6.088, 8.315, 7.05], [6.265, 6.781, 6.56], [9.237, 6.726, 9.947], [1.178, 1.647, 12.272], [3.602, 1.123, 5.573], [4.478, 2.757, 12.149], [8.343, 5.433, 6.26], [1.749, 6.509, 7.761], [7.03, 9.691, 11.931], [0.168, 6.93, 10.641], [5.746, 3.326, 8.482], [9.136, 0.9, 8.982], [5.199, 7.371, 9.697], [5.972, 8.356, 8.683], [3.092, 10.142, 5.07], [4.138, 3.494, 8.331], [1.336, 6.632, 15.131], [0.249, 7.867, 21.906], [0.298, 9.618, 23.861], [0.174, 9.196, 17.772], [1.664, 9.616, 22.386], [2.159, 7.328, 18.404], [9.138, 3.889, 19.197], [6.913, 2.61, 22.404], [0.369, 7.812, 19.584], [5.502, 0.864, 21.916], [5.431, 2.732, 16.525], [10.292, 6.571, 17.853], [9.504, 4.36, 23.496], [1.153, 4.181, 17.694], [8.357, 9.614, 23.926], [7.255, 4.159, 19.374], [6.098, 4.424, 17.706], [8.024, 4.359, 22.118], [3.41, 4.498, 18.93], [6.913, 6.11, 22.404], [3.1, 9.614, 23.92], [8.358, 6.114, 23.926], [1.664, 2.615, 22.383], [6.918, 9.8, 20.366], [6.831, 7.986, 19.486], [8.342, 9.953, 16.498], [3.996, 10.41, 20.043], [6.916, 9.612, 22.4], [1.597, 9.304, 20.133], [6.004, 9.895, 18.143], [5.543, 2.61, 23.877], [5.497, 4.359, 21.918], [1.663, 6.116, 22.386], [2.779, 7.867, 22.102], [9.277, 7.499, 15.315], [8.027, 7.862, 22.113], [9.503, 7.862, 23.496], [4.601, 5.759, 18.184], [7.105, 7.373, 17.594], [5.498, 7.855, 21.917], [8.357, 2.609, 23.93], [9.505, 0.863, 23.495], [5.544, 6.108, 23.877], [3.293, 8.941, 19.024], [0.247, 4.365, 21.904], [5.642, 0.814, 19.736], [0.931, 9.776, 15.157], [5.79, 0.863, 15.75], [0.3, 2.616, 23.862], [2.664, 2.697, 18.121], [6.723, 2.532, 20.301], [4.246, 4.364, 23.498], [5.542, 9.612, 23.867], [1.613, 6.03, 16.993], [1.113, 6.081, 20.316], [2.781, 0.864, 22.1], [1.3, 1.332, 17.215], [4.246, 7.863, 23.498], [6.905, 5.996, 20.132], [7.21, 1.933, 17.667], [0.483, 4.318, 19.674], [2.777, 4.368, 22.102], [0.299, 6.114, 23.862], [0.308, 8.087, 14.264], [0.252, 0.87, 21.904], [4.247, 0.862, 23.497], [4.789, 7.564, 19.105], [1.544, 2.701, 20.004], [8.03, 0.862, 22.11], [8.937, 8.025, 17.15], [3.1, 2.615, 23.913], [3.1, 6.117, 23.917], [9.527, 0.833, 19.503], [4.566, 1.967, 18.342], [8.886, 8.23, 19.357], [5.243, 8.468, 15.748], [3.002, 9.672, 17.184], [9.332, 8.489, 12.836], [6.938, 0.326, 16.973], [0.975, 3.936, 10.537], [3.692, 6.23, 13.661], [3.515, 3.093, 16.316], [9.779, 1.739, 15.063], [3.679, 6.101, 16.538], [3.097, 1.048, 14.242], [1.601, 7.827, 12.591], [1.34, 10.127, 16.863]]}, "structure_after_r2SCAN": {"cell_angstrom": [10.5, 10.5, 29.0], "elements": "O Si Si O O Si Si O O Si O O O O O O Si Si O O O O O Si O O O O O Si O O Si Si Si O O O O O Si O Si O O Si O Si O O O O O O Si Si Si O Si O Si O O O O O Si Si Si O O O O O O O Hf O O Hf Hf O Hf O Hf O O Hf O O O Hf O O Hf O Hf O O Hf O O O O Hf O O O Hf Hf O O O Hf O Hf O Hf O O O Hf O Hf O Hf O O O Hf O O Hf O O Hf O Hf O O O Hf O O Rb O O Rb O O Ge Rb Rb O Rb O Rb O Ge", "tags": "011101101001001000001100111100000101100011010011010001100011010011011000122121121211212112122221111211222212211222212111211221121211122122112122111111111111111", "positions_angstrom": [[3.617, 1.126, 7.204], [0.262, 0.71, 11.458], [7.792, 0.724, 11.644], [6.912, 1.798, 12.441], [2.63, 7.328, 5.378], [7.011, 5.676, 11.408], [4.558, 1.86, 10.693], [6.095, 4.151, 5.614], [7.112, 6.982, 12.392], [1.507, 3.139, 6.0], [9.418, 0.23, 5.831], [2.168, 8.216, 9.901], [2.141, 4.634, 5.761], [0.182, 6.115, 5.823], [5.798, 2.657, 9.943], [10.441, 2.784, 5.668], [6.279, 2.517, 5.805], [1.749, 6.162, 6.154], [7.219, 9.412, 6.683], [8.988, 1.961, 7.754], [5.001, 0.336, 10.918], [7.866, 0.864, 10.018], [2.459, 2.173, 5.104], [8.832, 9.543, 6.784], [5.646, 3.328, 14.392], [4.892, 8.253, 11.006], [8.338, 8.011, 10.35], [4.666, 9.56, 13.323], [9.32, 8.074, 6.388], [2.61, 7.685, 8.473], [4.846, 8.746, 6.144], [6.202, 2.205, 7.404], [6.778, 5.261, 6.605], [8.066, 8.241, 11.971], [9.443, 6.507, 6.759], [10.41, 1.304, 9.91], [9.274, 0.701, 12.214], [1.699, 2.822, 7.595], [9.465, 6.393, 8.391], [7.808, 2.2, 5.353], [1.142, 8.142, 11.181], [5.919, 6.034, 10.262], [3.26, 8.761, 5.921], [8.468, 5.448, 10.671], [5.09, 1.649, 5.088], [9.194, 1.832, 6.129], [3.163, 1.799, 9.798], [5.226, 9.557, 11.899], [9.324, 9.931, 8.282], [6.558, 4.379, 12.2], [3.969, 6.852, 8.787], [2.619, 8.9, 7.398], [6.53, 4.688, 8.105], [0.588, 9.653, 11.17], [5.918, 3.034, 12.873], [3.077, 2.262, 8.231], [6.088, 8.315, 7.05], [6.265, 6.781, 6.56], [9.242, 6.713, 9.954], [1.263, 1.657, 12.175], [3.602, 1.123, 5.573], [4.473, 2.684, 12.098], [8.343, 5.433, 6.26], [1.749, 6.509, 7.761], [7.076, 9.66, 11.943], [0.181, 6.902, 10.616], [5.746, 3.326, 8.482], [9.147, 0.895, 8.996], [5.201, 7.368, 9.709], [5.972, 8.356, 8.683], [3.092, 10.142, 5.07], [4.138, 3.494, 8.331], [1.114, 6.201, 15.142], [0.012, 7.352, 21.896], [0.061, 9.103, 23.851], [0.092, 8.98, 17.843], [1.427, 9.101, 22.376], [2.031, 6.993, 18.489], [8.969, 3.538, 19.096], [6.676, 2.094, 22.394], [0.228, 7.405, 19.616], [5.264, 0.349, 21.906], [5.3, 2.67, 16.391], [10.152, 6.379, 17.742], [9.267, 3.845, 23.486], [1.058, 3.851, 17.762], [8.12, 9.099, 23.916], [7.052, 3.573, 19.101], [5.939, 4.342, 17.497], [7.787, 3.844, 22.108], [3.341, 4.229, 18.932], [6.676, 5.595, 22.394], [2.862, 9.099, 23.91], [8.121, 5.598, 23.916], [1.426, 2.1, 22.373], [6.475, 9.254, 20.357], [6.808, 7.449, 19.55], [8.387, 9.956, 16.534], [3.54, 10.498, 19.568], [6.679, 9.096, 22.39], [1.441, 8.881, 20.22], [6.114, 10.042, 18.066], [5.306, 2.094, 23.866], [5.26, 3.844, 21.908], [1.426, 5.601, 22.376], [2.542, 7.351, 22.092], [9.129, 7.419, 15.286], [7.79, 7.346, 22.102], [9.266, 7.347, 23.486], [4.483, 5.562, 18.215], [7.024, 7.248, 17.579], [5.261, 7.34, 21.907], [8.12, 2.094, 23.919], [9.268, 0.348, 23.485], [5.306, 5.593, 23.867], [3.096, 8.66, 19.045], [0.01, 3.85, 21.894], [5.414, 0.452, 19.739], [0.923, 9.43, 15.178], [5.812, 0.846, 15.645], [0.063, 2.1, 23.852], [2.709, 2.368, 18.233], [6.668, 2.019, 20.23], [4.009, 3.848, 23.488], [5.305, 9.097, 23.857], [1.468, 5.712, 17.06], [0.894, 5.613, 20.274], [2.544, 0.349, 22.09], [1.353, 1.034, 17.223], [4.009, 7.347, 23.488], [6.647, 5.432, 19.974], [7.324, 2.133, 17.355], [0.293, 3.836, 19.725], [2.54, 3.853, 22.092], [0.062, 5.598, 23.852], [0.264, 7.799, 14.303], [0.015, 0.354, 21.894], [4.01, 0.347, 23.486], [4.718, 7.434, 19.032], [1.438, 2.272, 19.991], [7.793, 0.347, 22.099], [8.837, 7.954, 17.135], [2.863, 2.1, 23.903], [2.863, 5.602, 23.907], [9.31, 0.4, 19.556], [4.719, 1.946, 18.292], [8.785, 7.938, 19.39], [5.134, 8.401, 15.764], [2.883, 9.212, 17.146], [9.379, 8.351, 12.793], [6.998, 0.418, 16.874], [0.984, 3.934, 10.712], [3.478, 5.398, 13.94], [3.356, 2.853, 16.297], [9.802, 2.573, 16.085], [3.527, 5.892, 16.576], [2.891, 0.874, 14.284], [1.613, 7.641, 12.611], [1.266, 9.837, 16.873]]}, "run_times": ["melt and quench of 2 cells with the learned potential PET-MAD, 64 runs (159 atoms): 2,054 to 6,371 s each on 4 vCPUs (AMD EPYC, Intel Xeon).", "r²SCAN relaxation, 125 runs (159 atoms): 105 to 773 s each on 16 vCPUs (AMD EPYC, Intel Xeon).", "HSE06 single point, 4 runs (159 atoms): 440 to 1,208 s each on 16 vCPUs (AMD EPYC, Intel Xeon)."]}